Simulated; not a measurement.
{"material": "amorphous Si₀.₉Zr₀.₁O₂ on GaAs", "family": "amorphous insulators on silicon, germanium and other cubic channels", "design": {"channel": "GaAs", "host": "Si", "guest": "Zr", "share": 0.1, "nitrogen": 0}, "what": "one cell of amorphous Si₀.₉Zr₀.₁O₂", "formula": "Zr4O76Si34", "method": "Quenched from the melt with the learned potential PET-MAD, which also gave the vibrations, and relaxed with its cell in r²SCAN (our DFT code). The gap with vibrations is from one snapshot, so its difference from the gap at rest is noisy. A gap is at Γ. It passes over one filled level for every 20 anions, and up to as many empty ones that are spread over fewer than ten atoms. The optical permittivity is from r²SCAN in VASP.", "check_against_measurements": {"summary": "This method failed its check, against internal photoemission from one group on 12 channels and photoemission from seven groups on silicon. Between channels, a change in the insulator's conduction edge over the channel's valence edge was 0.68 eV off (root mean square), where 0.5 was allowed and predicting no change gives 0.70. A change of insulator was 0.69 eV off for electrons, against 0.64, and 0.87 for holes, against 0.92. Without silica, both were about twice as far off as predicting no change. Against internal photoemission, the conduction edges of insulators other than silica lay 0.5 eV too low on silicon, on average, and 0.5 eV too high on germanium. Barriers for holes were 0.7 eV too high on average, and Al₂O₃'s and HfO₂'s on silicon 0.9 to 2.3 eV too high. Nine of the alloy channels weren't compared, SiGe among them. The channel's gap, which the barrier for electrons subtracts, is unchecked, as are the density, the permittivity and the bonds.", "properties": {}}, "caveats": ["By our own rule, a cell is partly crystallised if its cations' strongest Bragg peak is over half a perfect crystal's. Glassy ones have 0.15 to 0.4 of it, and some lie between.", "The hybrid's gaps of these glasses can miss those of real films by about 2 eV either way. Silica's is 9.9 eV against a measured 8.9 (Afanas'ev and Stesmans, 2000)."], "quench_ps": 13.8, "partly_crystallised": false, "density_g_cm3": 2.399, "optical_permittivity_zz": 2.25, "gap_ev": {"r2scan": 5.385, "hse06": 6.575, "dielectric_dependent_pbe0": 9.418, "dielectric_dependent_pbe0_with_vibrations": 9.507}, "cations": {"Si": {"anions_around": 3.971, "median_bond_angstrom": 1.62}, "Zr": {"anions_around": 5.25, "median_bond_angstrom": 2.028}}, "largest_force_left_ev_angstrom": 0.041, "structure_from_learned_potential": {"lattice_angstrom": [[12.003, 0.0, 0.0], [0.0, 12.003, 0.0], [0.0, 0.0, 12.003]], "sites_fractional": [["O", 0.3313, 0.945, 0.5725], ["O", 0.7971, 0.755, 0.0756], ["O", 0.1368, 0.0225, 0.0527], ["Si", 0.4914, 0.2008, 0.4706], ["O", 0.6151, 0.3768, 0.9014], ["Zr", 0.4935, 0.9576, 0.0887], ["Si", 0.7441, 0.3554, 0.8685], ["O", 0.2799, 0.772, 0.2945], ["O", 0.6201, 0.0497, 0.1416], ["O", 0.5147, 0.3555, 0.7071], ["O", 0.1336, 0.2894, 0.458], ["O", 0.8673, 0.0696, 0.7972], ["O", 0.2666, 0.1821, 0.9878], ["O", 0.0411, 0.4809, 0.3157], ["O", 0.375, 0.1674, 0.3908], ["Si", 0.9203, 0.5402, 0.059], ["Si", 0.3594, 0.135, 0.9006], ["Zr", 0.3147, 0.7283, 0.9761], ["O", 0.0867, 0.6892, 0.3407], ["Si", 0.4977, 0.3519, 0.8404], ["O", 0.9541, 0.5833, 0.9347], ["Si", 0.3364, 0.9843, 0.7072], ["Si", 0.7361, 0.0748, 0.0754], ["Si", 0.9091, 0.5455, 0.8119], ["O", 0.2648, 0.4349, 0.0347], ["O", 0.6059, 0.9616, 0.5384], ["O", 0.4187, 0.0327, 0.9659], ["O", 0.6082, 0.5088, 0.5805], ["Si", 0.581, 0.7591, 0.9262], ["O", 0.9579, 0.2737, 0.2703], ["O", 0.798, 0.0149, 0.3713], ["O", 0.4908, 0.3334, 0.4927], ["Si", 0.2817, 0.4685, 0.9048], ["O", 0.7938, 0.1668, 0.1556], ["O", 0.3195, 0.0733, 0.1764], ["O", 0.747, 0.2517, 0.7821], ["Si", 0.3688, 0.6271, 0.5542], ["O", 0.9993, 0.848, 0.0637], ["Si", 0.2583, 0.8327, 0.6079], ["O", 0.1449, 0.0912, 0.5618], ["O", 0.9615, 0.1578, 0.5406], ["Si", 0.6187, 0.6405, 0.5461], ["O", 0.8321, 0.8617, 0.7517], ["O", 0.0214, 0.936, 0.8685], ["O", 0.949, 0.6175, 0.1671], ["Si", 0.2581, 0.5049, 0.1496], ["Si", 0.6191, 0.7087, 0.3103], ["Si", 0.9162, 0.9717, 0.3249], ["Si", 0.7167, 0.6471, 0.0899], ["O", 0.4703, 0.9683, 0.7265], ["O", 0.1949, 0.8349, 0.9673], ["O", 0.6585, 0.0645, 0.7281], ["Si", 0.5594, 0.0306, 0.6443], ["O", 0.4895, 0.1369, 0.5902], ["Si", 0.9505, 0.3093, 0.9952], ["Si", 0.0544, 0.5937, 0.249], ["O", 0.6774, 0.6354, 0.2157], ["O", 0.6689, 0.7447, 0.8272], ["O", 0.9929, 0.9576, 0.6511], ["O", 0.2412, 0.8865, 0.7341], ["O", 0.2554, 0.5997, 0.8987], ["O", 0.6658, 0.6519, 0.422], ["O", 0.4508, 0.7523, 0.8898], ["O", 0.8179, 0.3181, 0.9743], ["Si", 0.9297, 0.9536, 0.7702], ["Si", 0.9259, 0.1762, 0.1873], ["O", 0.4497, 0.2308, 0.8745], ["O", 0.0107, 0.4826, 0.7479], ["O", 0.0914, 0.2883, 0.6728], ["O", 0.0162, 0.307, 0.8784], ["O", 0.9997, 0.9601, 0.4316], ["Zr", 0.6382, 0.9912, 0.3785], ["O", 0.895, 0.8578, 0.2533], ["Si", 0.3808, 0.721, 0.221], ["O", 0.4693, 0.9818, 0.2901], ["Si", 0.7443, 0.1208, 0.8147], ["O", 0.4842, 0.69, 0.2973], ["O", 0.4904, 0.6851, 0.54], ["Zr", 0.1126, 0.3325, 0.3011], ["O", 0.5952, 0.8745, 0.9942], ["O", 0.2848, 0.6244, 0.4468], ["O", 0.9705, 0.0586, 0.2372], ["O", 0.9806, 0.419, 0.0704], ["O", 0.8675, 0.6546, 0.7476], ["Si", 0.0868, 0.914, 0.9857], ["O", 0.3076, 0.7107, 0.6405], ["O", 0.8172, 0.9674, 0.0728], ["Si", 0.209, 0.1274, 0.0978], ["O", 0.7091, 0.1076, 0.946], ["Si", 0.5023, 0.4243, 0.5934], ["O", 0.3896, 0.5007, 0.5953], ["O", 0.3512, 0.6128, 0.1372], ["O", 0.2048, 0.3991, 0.8202], ["O", 0.6411, 0.8398, 0.303], ["O", 0.9801, 0.1978, 0.0625], ["Si", 0.8764, 0.855, 0.1183], ["Si", 0.0857, 0.2177, 0.5589], ["Si", 0.3823, 0.0791, 0.2933], ["Si", 0.0801, 0.3699, 0.778], ["O", 0.801, 0.4644, 0.815], ["Si", 0.0202, 0.0326, 0.5437], ["O", 0.1514, 0.588, 0.1534], ["O", 0.3036, 0.0912, 0.7838], ["O", 0.607, 0.6577, 0.0123], ["O", 0.4, 0.8109, 0.1201], ["O", 0.7016, 0.714, 0.6224], ["O", 0.7851, 0.536, 0.0573], ["O", 0.1798, 0.8093, 0.499], ["Si", 0.7678, 0.7445, 0.7366], ["O", 0.1635, 0.2119, 0.1876], ["O", 0.4112, 0.4481, 0.8751], ["Si", 0.2039, 0.7227, 0.3968], ["O", 0.5883, 0.154, 0.3934], ["O", 0.2578, 0.4223, 0.2518]]}, "structure_after_r2scan": {"lattice_angstrom": [[12.42, -0.087, -0.264], [-0.087, 12.182, -0.157], [-0.264, -0.157, 11.609]], "sites_fractional": [["O", 0.3264, 0.9425, 0.5838], ["O", 0.801, 0.7459, 0.0763], ["O", 0.1237, 0.026, 0.049], ["Si", 0.4981, 0.1954, 0.4711], ["O", 0.6121, 0.375, 0.9064], ["Zr", 0.5053, 0.9397, 0.0977], ["Si", 0.7345, 0.3519, 0.8684], ["O", 0.2735, 0.7824, 0.2883], ["O", 0.6321, 0.0354, 0.1561], ["O", 0.5103, 0.3614, 0.7088], ["O", 0.145, 0.2928, 0.4638], ["O", 0.8626, 0.0656, 0.81], ["O", 0.2751, 0.1689, 0.9986], ["O", 0.0475, 0.4814, 0.3264], ["O", 0.3815, 0.154, 0.3981], ["Si", 0.9094, 0.5341, 0.0742], ["Si", 0.3714, 0.133, 0.9173], ["Zr", 0.3135, 0.7639, 0.9208], ["O", 0.0919, 0.6907, 0.3461], ["Si", 0.4929, 0.3537, 0.8458], ["O", 0.934, 0.5705, 0.9445], ["Si", 0.3586, 0.9777, 0.7187], ["Si", 0.7384, 0.064, 0.0818], ["Si", 0.8891, 0.5412, 0.8138], ["O", 0.2657, 0.4435, 0.0375], ["O", 0.6037, 0.9602, 0.5216], ["O", 0.435, 0.0341, 0.9833], ["O", 0.6042, 0.5063, 0.5685], ["Si", 0.5903, 0.759, 0.9066], ["O", 0.9626, 0.27, 0.2787], ["O", 0.8064, 0.018, 0.3761], ["O", 0.4925, 0.3265, 0.4896], ["Si", 0.2833, 0.4799, 0.908], ["O", 0.7965, 0.1595, 0.162], ["O", 0.2924, 0.0598, 0.1921], ["O", 0.7343, 0.2422, 0.7857], ["Si", 0.3769, 0.6236, 0.5461], ["O", 0.9944, 0.8471, 0.0679], ["Si", 0.2741, 0.8227, 0.6169], ["O", 0.1457, 0.1033, 0.5746], ["O", 0.9702, 0.1667, 0.5312], ["Si", 0.616, 0.6348, 0.5311], ["O", 0.8414, 0.8595, 0.7239], ["O", 0.012, 0.928, 0.8676], ["O", 0.9523, 0.6166, 0.1776], ["Si", 0.2581, 0.5064, 0.1615], ["Si", 0.606, 0.7227, 0.2944], ["Si", 0.919, 0.9743, 0.3279], ["Si", 0.7136, 0.6452, 0.076], ["O", 0.487, 0.9638, 0.7241], ["O", 0.181, 0.8359, 0.9676], ["O", 0.6702, 0.0504, 0.7218], ["Si", 0.5684, 0.0245, 0.6365], ["O", 0.5026, 0.1341, 0.5941], ["Si", 0.9444, 0.3127, 0.0004], ["Si", 0.0592, 0.5902, 0.256], ["O", 0.6363, 0.6535, 0.1817], ["O", 0.67, 0.7848, 0.8057], ["O", 0.9927, 0.979, 0.6559], ["O", 0.2826, 0.8672, 0.7589], ["O", 0.2744, 0.6127, 0.902], ["O", 0.6489, 0.6494, 0.4], ["O", 0.4644, 0.7554, 0.868], ["O", 0.8157, 0.322, 0.9746], ["Si", 0.9248, 0.9568, 0.7672], ["Si", 0.9262, 0.1743, 0.1902], ["O", 0.4488, 0.2343, 0.8857], ["O", 0.9899, 0.4866, 0.7483], ["O", 0.0837, 0.3008, 0.6782], ["O", 0.0138, 0.3216, 0.887], ["O", 0.0077, 0.9649, 0.4342], ["Zr", 0.6499, 0.0006, 0.3634], ["O", 0.8945, 0.8583, 0.2587], ["Si", 0.369, 0.728, 0.2127], ["O", 0.4682, 0.9813, 0.2793], ["Si", 0.7429, 0.1142, 0.8197], ["O", 0.4762, 0.7347, 0.2941], ["O", 0.4939, 0.6817, 0.536], ["Zr", 0.1139, 0.3349, 0.3034], ["O", 0.6009, 0.8542, 0.0079], ["O", 0.2927, 0.6305, 0.4354], ["O", 0.9689, 0.0571, 0.2363], ["O", 0.9702, 0.417, 0.089], ["O", 0.8483, 0.6541, 0.761], ["Si", 0.0776, 0.9111, 0.9891], ["O", 0.3234, 0.7032, 0.643], ["O", 0.8145, 0.9581, 0.0712], ["Si", 0.2023, 0.123, 0.102], ["O", 0.7033, 0.0989, 0.951], ["Si", 0.5023, 0.4232, 0.5881], ["O", 0.394, 0.4981, 0.5821], ["O", 0.3531, 0.6016, 0.1709], ["O", 0.19, 0.4275, 0.8221], ["O", 0.6485, 0.8474, 0.2911], ["O", 0.9687, 0.1984, 0.0605], ["Si", 0.8756, 0.85, 0.1192], ["Si", 0.0895, 0.227, 0.5623], ["Si", 0.3765, 0.0668, 0.2959], ["Si", 0.0692, 0.3857, 0.7837], ["O", 0.7862, 0.4566, 0.8068], ["Si", 0.0256, 0.0453, 0.5465], ["O", 0.1511, 0.5818, 0.1606], ["O", 0.3215, 0.0809, 0.7938], ["O", 0.6351, 0.6457, 0.9607], ["O", 0.3854, 0.8031, 0.0964], ["O", 0.7048, 0.7058, 0.6066], ["O", 0.7789, 0.5313, 0.0799], ["O", 0.1892, 0.8032, 0.509], ["Si", 0.7667, 0.7504, 0.7248], ["O", 0.1574, 0.2163, 0.1817], ["O", 0.4037, 0.4439, 0.8754], ["Si", 0.2098, 0.727, 0.3934], ["O", 0.5902, 0.1541, 0.3902], ["O", 0.2528, 0.4182, 0.2589]]}, "run_times": ["r²SCAN and HSE06 on the channel's crystal in our DFT code (8 atoms): 46 s on 16 vCPUs (Intel Xeon).", "melt, quench and vibrations of the glass with PET-MAD, 6 runs (114 atoms): 2,374 to 2,482 s each on 4 vCPUs (AMD EPYC).", "r²SCAN relaxation of the glass in our DFT code, 6 runs (114 atoms): 124 to 277 s each on 16 vCPUs (AMD EPYC, Intel Xeon).", "levels of the glass in our DFT code, once with HSE06 and twice with dielectric-dependent PBE0, 6 runs (114 atoms): 188 to 464 s each on 16 vCPUs (AMD EPYC, Intel Xeon).", "melt and quench of the insulator on the channel with PET-MAD, 10 runs (244 atoms): 585 to 1,295 s each on 16 vCPUs (AMD EPYC, Intel Xeon).", "r²SCAN relaxation of the stack in our DFT code, 10 runs (244 atoms): 261 to 763 s each on 16 vCPUs (AMD EPYC, Intel Xeon)."]}